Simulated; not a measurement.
{"formula": "CuAsSe", "space_group": "Pbcn", "property": "elastic stiffness", "method": {"name": "r²SCAN, from the stresses under strains of about 2% with the atoms relaxed, at 0 K", "program": "dft", "known_error": "In our tests of r²SCAN on semiconductors and insulators without moments, the bulk modulus was typically 6% from the measured one (167 crystals), and the shear modulus 4%, mostly too high (57). The strained cells have tetrahedra with Blöchl's correction."}, "notes": ["The constants are the independent ones, in Voigt's notation, with x along a and y in the plane of a and b.", "The first three moduli are a polycrystal's, as Hill's means of Reuss's and Voigt's bounds, and they give the sound speeds and the Debye temperature. The hydrostatic bulk modulus is a single crystal's, in the limit of zero pressure. The minimum conductivity is Cahill's estimate of what vibrations alone would carry in the same solid fully disordered, at high temperature, and isn't the crystal's.", "An elastically stable crystal can still have unstable vibrations.", "The remaining notes are on the crystal's structure and ground state.", "r²SCAN puts Cu's and Ag's filled d levels too high, so such a compound's gap is typically 0.6 to 1.1 eV too narrow, and can close."], "caution": "Some of these results are doubtful; see the notes after them.", "structure": {"cell": {"a": 11.785, "b": 6.786, "c": 19.265}, "sites": [["Cu", "8d", 0.1674, 0.1843, 0.1396], ["Cu", "8d", 0.1684, 0.4759, 0.3056], ["Cu", "8d", 0.1699, 0.1426, 0.4714], ["As", "8d", 0.015, 0.0024, 0.684], ["As", "8d", 0.016, 0.3511, 0.8539], ["As", "8d", 0.0167, 0.3225, 0.5169], ["Se", "8d", 0.1656, 0.1434, 0.3471], ["Se", "8d", 0.1661, 0.4819, 0.6814], ["Se", "8d", 0.1665, 0.1874, 0.0152]], "relaxed_in": "r²SCAN", "starting_structure": "a measured one from the Crystallography Open Database"}, "values": {"bulk_modulus_GPa": 67.9, "shear_modulus_GPa": 28.6, "young_modulus_GPa": 75.3, "poisson_ratio": 0.32, "elastically_stable": true, "elastic_constants_GPa": {"C11": 123, "C12": 50.0, "C13": 40.5, "C22": 113, "C23": 39.7, "C33": 116, "C44": 18.9, "C55": 26.4, "C66": 28.7}, "density_g_per_cm3": 5.62, "hydrostatic_bulk_modulus_GPa": 67.8, "bulk_modulus_bounds_GPa": [67.8, 68.0], "shear_modulus_bounds_GPa": [27.7, 29.5], "universal_anisotropy_index": 0.34, "bulk_over_shear_modulus": 2.37, "young_moduli_along_x_y_z_GPa": [95.3, 87.3, 96.7], "linear_compressibilities_along_x_y_z_per_TPa": [4.32, 5.05, 5.39], "longitudinal_sound_speed_km_per_s": 4.34, "transverse_sound_speed_km_per_s": 2.26, "mean_sound_speed_km_per_s": 2.52, "debye_temperature_K": 271, "minimum_lattice_thermal_conductivity_W_per_m_K": 0.64}, "measured": ["Measured: density 5.5 g/cm³ (single crystal, measured density)."], "ground_state": {"method": "r²SCAN", "program": "dft", "energy_above_hull_meV_per_atom": 0, "magnetic_order": "none"}, "notes_on_the_results": {"notes": ["A strain moves atoms by up to 0.08 Å, so a constant may depend on the strain's size. In one such metal, a shear constant was two fifths lower at a third of the strain, and in another it hardly changed."]}, "run_times": {"this_property": ["r²SCAN relaxation in a fixed cell for the elastic constants, 4 runs (72 atoms, 84 k-points): from 1.8 min (6 steps) to 4.2 min (5 steps) on 16 vCPUs, summing to 11 min.", "r²SCAN relaxation in a fixed cell for the elastic constants, 3 runs (72 atoms, 84 k-points): from 7 s (3 steps) to 11 s (6 steps) on one H100 GPU, summing to 26 s.", "r²SCAN single point for the elastic constants (72 atoms, 84 k-points): 42 s on 16 vCPUs (AMD EPYC).", "Together these used 3.1 vCPU-hours and 26 s of an H100."]}}